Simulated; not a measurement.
{"fragment": "H", "formula": "H", "covered_by": "B*, 11 in the cell, or 10.3 a nm²", "face": "Rh(211)", "about": "Part of a network of reactions for the thermal atomic layer deposition of Rh on itself. The slab was cut from the crystal at rev-vdW-DF2's lattice (a = 3.811 Å), and is 8.4 Å thick, with its lowest 50% of atoms held. It has (111) terraces three atoms wide, between (100) steps. In rev-vdW-DF2's tests of this slab with Cl, CO and an adatom, a finer k-mesh than the energies' moved an energy of adsorption by up to 0.02 eV (1.3%), a wider cell (where the site was the same) by 0.006 eV (0.4%), and more held layers by 0.03 eV (1.7%), where the percentages are of those energies' mean size. The clean slab has no moment in rev-vdW-DF2, but r²SCAN+rVV10 has a magnetic state that is 2 meV an atom lower, which isn't used.", "method": "Plane-wave PAW DFT in our DFT code. rev-vdW-DF2 made the structures and vibrations, from starts that learned potentials proposed, and r²SCAN+rVV10, optB88-vdW and RPBE are single points on those structures. optB88-vdW is close kin to rev-vdW-DF2, so their agreement shows little. RPBE has no dispersion, so it binds large fragments too weakly, to the slab and to each other. A star marks what is adsorbed. Energies are electronic, with no zero-point energy unless they say so. PET-MAD ran with D3 dispersion. The slab is Rh72, with its lowest 36 atoms held, in a cell of 1.07 nm² by 22.5 Å, with a dipole correction. Its k-mesh is 2×2 shifted for structures and 3×3 for energies, which are extrapolated from a Gaussian smearing of 0.2 eV. Each energy had a search for lower electronic states. rev-vdW-DF2's also tested for a magnet, and the other methods have spin only where it found one. In a bond or a structure the slab's atoms are marked (s) and the layer's (l), and z is from the slab's highest atom under the layer alone. Atoms count as bonded within 1.22 times the sum of their covalent radii plus 0.1 Å, and hollows of different stacking aren't told apart. Wavenumbers are with the slab held still, so by the reduced mass the stretch of a bond to one of its atoms is too low, by up to about half where that atom is much the lighter. The layer is held still too, so the stretch of a heavy atom's bond to one of its light atoms can be several times too low. The layer serves as the surface. Its atoms stay near their places in the lowest arrangement found in which all touch the slab, and none of the slab's moves by over about 1.8 Å. Each energy is taken against that layer alone. Whatever the equation names is added to the whole layer. Whether such a layer would form, or last at a process's temperature, isn't tested here.", "the_layer_alone_in_rev-vdW-DF2": {"copies_by_their_bonds": {"B to 5 Rh": 11}, "copies_under_a_slab_atom": 5, "it_rebuilds_the_face": "It moves atoms of the slab by up to about 1.4 Å."}, "known_errors": ["Against 9 binding energies of H, O and small molecules on Ru, Rh and Ir, derived from measurements, the mean absolute error was 0.33 eV (29% of the mean size) in rev-vdW-DF2, 0.49 (43%) in r²SCAN+rVV10, 0.33 (29%) in optB88-vdW and 0.29 (25%) in RPBE. In rev-vdW-DF2, all of them were too strong. RPBE's error is mostly that of NH₃ and two alkanes, which it binds too weakly or not at all. In rev-vdW-DF2, 7 differences between them of over 0.2 eV (0.61 on average) were 25% off, and 100% had the right sign. So rev-vdW-DF2 missed our pass mark (0.2 eV and 25%, with differences under 50% off and 85% right in sign). Trends between faces are barely tested. No measured case had a halogen, a precursor or a large ligand, or was on Mo or a compound.", "That check is of clean faces. Among spectators only two values were checked, water's binding among O on Ru and CO's barrier to burning among O on Rh (with 0.44 of a layer, against the measured 0.5), and the mean absolute error was 0.18 eV (20% of the mean size) in rev-vdW-DF2, 0.33 (37%) in r²SCAN+rVV10, 0.18 (21%) in optB88-vdW and 0.27 (30%) in RPBE. These are too few for a pass.", "A lower arrangement may exist. A fragment that is no step's reactant has seldom had such a start.", "Of 161 random states and tops on covered faces, a search twice as long from another seed found one lower by over 0.1 eV for 29 (18%), by 1.12 eV at most, and only a higher one for 25. It found one for 1 of the 2 that had none.", "In 14 random cases with no spin in the narrower cells, VASP's r²SCAN+rVV10 gave the saddles' heights over their two ends within 0.008 eV of this program's on average (1.0% of their mean size), and 0.04 eV at worst."], "search": "The learned potential PET-MAD relaxed 32 starts. Another learned potential relaxed the lowest again, with more starts. DFT relaxed 4 of the proposed structures.", "reaction": "0.5 H2(g) → H*", "its_energy_eV": {"covered": {"rev-vdW-DF2": -0.71, "r²SCAN+rVV10": -0.83, "optB88-vdW": -0.65, "RPBE": -0.55, "range": "0.28 eV, 41% of their mean size (0.18 eV without RPBE)", "signs": "agree"}, "clean": {"rev-vdW-DF2": -0.56, "r²SCAN+rVV10": -0.68, "optB88-vdW": -0.52, "RPBE": -0.43}}, "rise_from_the_clean_face_eV": {"rev-vdW-DF2": -0.15, "r²SCAN+rVV10": -0.15, "optB88-vdW": -0.13, "RPBE": -0.12, "range": "0.03 eV, 22% of their mean size (0.02 eV without RPBE)", "signs": "agree"}, "in_rev-vdW-DF2": {"bonded": "H to 3 Rh", "bonded_on_the_clean_face": "H to 2 Rh", "bonds_to_the_slab_Å": {"H1–Rh(s)": [1.86, 1.88, 1.92]}, "bader_charge_e": -0.2, "work_function_eV": {"the_layer_alone": 5.19, "with_it": 5.2}, "wavenumbers_cm-1": "721 813 1122", "structure_Å": "H1 0.00 0.00 0.86; Rh(s) -1.09 -1.24 -0.02; Rh(s) -0.67 1.49 -0.16; Rh(s) 1.54 -0.15 -0.19"}, "run_times": ["a search for a fragment's layers with the learned potential PET-MAD (97 atoms): 4,499 s on 16 vCPUs (AMD EPYC).", "anneals by molecular dynamics, and relaxations with a learned potential, and not DFT (83 atoms): 64 s on one shared H100.", "relaxations with a learned potential, and not DFT, 2 runs (83 to 84 atoms): 1 to 2 s each on one shared H100.", "rev-vdW-DF2 relaxation of a slab in our DFT code, 8 runs (83 to 84 atoms): 76 to 232 s each on 16 vCPUs (AMD EPYC, Intel Xeon).", "rev-vdW-DF2 single point on a slab in our DFT code, with a search for lower electronic states, 4 runs (83 to 84 atoms): 65 to 539 s each on 16 vCPUs (AMD EPYC, Intel Xeon).", "a search for a fragment's poses with the learned potential PET-MAD (84 atoms): 101 s on 16 vCPUs (AMD EPYC).", "r²SCAN+rVV10 single point on a slab in our DFT code, with a search for lower electronic states, 2 runs (83 to 84 atoms): 166 to 194 s each on 16 vCPUs (AMD EPYC, Intel Xeon).", "optB88-vdW single point on a slab in our DFT code, with a search for lower electronic states, 2 runs (83 to 84 atoms): 44 to 109 s each on 16 vCPUs (AMD EPYC, Intel Xeon).", "RPBE single point on a slab in our DFT code, with a search for lower electronic states, 2 runs (83 to 84 atoms): 48 to 109 s each on 16 vCPUs (AMD EPYC, Intel Xeon).", "rev-vdW-DF2 force constants of an adsorbate by finite differences in our DFT code (84 atoms): 143 s on 16 vCPUs (Intel Xeon)."]}